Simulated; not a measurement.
{"formula": "Mn2AlSi", "space_group": "Pmmm", "property": "magnetic ground state among collinear orders", "method": {"name": "r²SCAN", "program": "dft", "known_error": "On metals of V to Ni other than oxides and halides in our tests, it told rightly whether a magnet has a net moment or is an antiferromagnet in 82 of 96, made strong magnets' net moments 14% too large on average, and gave moments to 13 of 22 that have no magnetic order. Its competing phases and elements may have used any of our builds. Put on one zero, their energies agreed within 0.13 meV per atom in nine of ten, but about one magnetic run in fifty ended in another state."}, "notes": ["The moments are spins alone, and a site's is that within a sphere whose radius is about 0.4 of its atom's shortest bond.", "Plain r²SCAN's moments in the antiferromagnetic metals that we tested were about right where the measured ones are large, but 1 to 2 μB too high where those are about 2 μB or less. Plain r²SCAN also gives moments, small or large, to many metals that have no magnetic order."], "caution": "Some of these results are doubtful; see the notes after them.", "values": {"magnetic_order": "antiferromagnetic", "kind_of_order_is_decided_in_this_method": true, "net_moment_μB_per_formula_unit": 0.0, "site_moments_μB": {"Mn": [2.99, -2.99]}}, "structure": {"cell": {"a": 2.687, "b": 3.623, "c": 5.332}, "sites": [["Mn", "2q", 0, 0, 0.2562], ["Al", "1f", 0.5, 0.5, 0], ["Si", "1h", 0.5, 0.5, 0.5]], "relaxed_in": "r²SCAN", "starting_structure": "a calculated one from the Alexandria database"}, "ground_state": {"method": "r²SCAN", "program": "dft", "energy_above_hull_meV_per_atom": 51}, "notes_on_the_results": {"notes": ["By their coarse meshes of k-points, the list's energies can be several meV off.", "The crystal's relaxation began in space group P4/mmm with 4 atoms in the primitive cell, and didn't keep that symmetry.", "Another structure of this formula, one built by analogy with a form of Fe₂AlSi, in space group P4/nmm, lies 17 meV per atom below the crystal.", "Spins are opposed in all of the Mn–Mn pairs at 2.60 Å and in none at 2.69 Å. The spins form (011) layers 1.5 Å apart, two up and two down. In the usual tetragonal axes of the undistorted crystal, they are (101) layers.", "This is the lowest state found from 32 collinear starts. The list's distances and energies, per Mn, are from rougher runs with fewer k-points, on one structure from earlier in the search, far from the final one. With the two compared states relaxed and with the full k-points, this state lies 229 meV per Mn below parallel spins. The list leaves out further states, from +36 up.", "This order ends lower than in the list, after a relaxation that strains the crystal by up to 17.1%.", "A start with parallel spins that is relaxed from this order's structure ends 45 meV per Mn above it. So the larger difference holds a change of structure, and isn't only a coupling of the spins.", "Parallel spins gain 17.8 meV per Mn when they are relaxed from the opposed order's symmetrised structure and larger moments. The comparison of the orders is with that state."]}}